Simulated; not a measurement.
{"formula": "SrPtAu2In", "space_group": "Imm2", "property": "plasma frequency and Fermi velocity", "method": {"name": "r²SCAN", "program": "The DFT code and BoltzTraP2 26.3.1", "known_error": "In our tests on 28 metals, its plasma frequencies missed the measured ones by 13% in the median and were mostly too high, most of all in the magnets Fe and FeSn, at 1.7 and 2.6 times the measured."}, "notes": ["BoltzTraP2 interpolated the bands from 766 irreducible k-points. The sums over the Fermi surface are at 300 K, without spin–orbit coupling. The plasma frequency is Drude's, unscreened. All electrons are taken to have one mean free path λ, which isn't calculated. Correlations that make electrons heavier are left out."], "structure": {"cell": {"a": 4.082, "b": 4.416, "c": 12.626}, "sites": [["Sr", "2a", 0, 0, 0], ["Pt", "2a", 0, 0, 0.4043], ["Au", "2a", 0, 0, 0.614], ["Au", "2b", 0, 0.5, 0.2725], ["In", "2b", 0, 0.5, 0.7584]], "relaxed_in": "r²SCAN", "starting_structure": "a calculated one from the Alexandria database"}, "values": {"plasma_frequency_eV": 5.14, "rms_fermi_velocity_1e5_m_per_s": 7.61, "resistivity_times_mean_free_path_1e-16_ohm_m2": 15.0, "lowest_plasma_frequency_eV": 4.84, "highest_plasma_frequency_eV": 5.52, "resistivity_times_mean_free_path_along_best_axis_1e-16_ohm_m2": 12.7, "resistivity_times_mean_free_path_along_worst_axis_1e-16_ohm_m2": 17.7}, "ground_state": {"method": "r²SCAN", "program": "dft", "energy_above_hull_meV_per_atom": 98, "magnetic_order": "none"}, "notes_on_the_results": {"notes": ["The plasma frequency is 5.52 eV along b, 5.03 along c and 4.84 along a, with a root mean square of 5.14. On their own k-mesh, these sums have 0.40 states per eV and atom at the Fermi level.", "The resistivity times λ is 12.7 × 10⁻¹⁶ Ω m² along b, 15.6 along c and 17.7 along a, with a harmonic mean of 15.0."]}, "run_times": {"this_property": ["r²SCAN single point with band energies, 4 runs (5 atoms, 392 k-points): from 24 s (bands at 112 k-points) to 39 s (bands at 320 k-points) on 4 vCPUs (AMD EPYC), summing to 2.2 min.", "r²SCAN single point with band energies (5 atoms, 392 k-points, bands at 766 k-points): 28 s on 16 vCPUs (Intel Xeon).", "BoltzTraP2, band interpolation and Boltzmann transport, 3 runs (5 atoms, 4 bands): from 8 s (112 irreducible k-points) to 13 s (766 irreducible k-points) on 4 vCPUs, summing to 30 s.", "Together these used 18 vCPU-minutes."]}}